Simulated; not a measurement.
{"formula": "CdZn2O3", "space_group": "Cc", "property": "surface energy and band edges", "of": {"face": "(0 0 1)", "terminations": ["2 O, with O at 0.16 Å beneath it as cut", "CdZn2, with O at 0.55 Å beneath it as cut"]}, "method": {"name": "r²SCAN on a slab", "program": "dft"}, "notes": ["The cut breaks 6.9 Zn–O (1.98 to 1.99 Å) and 3.4 Cd–O (2.19 Å) bonds per nm², for the two new faces together.", "The slab's two sides differ, so its energy and stress are their means, and any pair of numbers is in the order of the terminations.", "The slab is bare and stoichiometric. A learned potential (PET-OMat) chose its cut.", "The remaining notes are on the crystal's structure and ground state.", "The gap of an oxide of Zn, Cd, In or tetravalent Sn in r²SCAN is often half the real one."], "caution": "Some of these results are doubtful; see the notes after them.", "values": {"mean_surface_energy_J_per_m2": null, "ionisation_energy_eV": null, "electron_affinity_eV": null}, "structure": {"cell": {"a": 5.761, "b": 10.081, "c": 5.713, "beta": 108.58}, "sites": [["Cd", "4a", 0, 0.0876, 0], ["Zn", "4a", 0.0004, 0.4176, 0.0068], ["Zn", "4a", 0.0017, 0.2558, 0.508], ["O", "4a", 0.0987, 0.4189, 0.3716], ["O", "4a", 0.1405, 0.2671, 0.8741], ["O", "4a", 0.1429, 0.0986, 0.403]], "relaxed_in": "r²SCAN", "starting_structure": "a calculated one from the Alexandria database", "slab": {"atoms": 36, "thickness_A": 16.2, "surface_cell": {"a": 5.76, "b": 5.81, "gamma": 60.3}}}, "ground_state": {"method": "r²SCAN", "program": "dft", "energy_above_hull_meV_per_atom": 47, "magnetic_order": "none"}, "notes_on_the_results": {"notes": ["As cut, the slab seems to have an electric field inside, from a polar cut or from charge that passes between its sides, and it wasn't relaxed. Another termination of this face needn't have one. Such a field tilts a slab's levels, and makes its energy depend on its thickness. So its figures are unreliable, and none is given as a value."], "on_the_method": {"known_error": "None applies, since it gives no value."}}, "run_times": {"this_property": ["The learned potential PET-OMat, first guess at the structure, which DFT may not use (12 atoms): 8 s on 4 vCPUs (AMD EPYC).", "The learned potential PET-OMat, screening and relaxations of candidate slabs, 5 runs (at most 128 atoms): from 52 s (1 face) to 9.1 min (14 faces) on 16 vCPUs, summing to 16 min.", "r²SCAN relaxation in a fixed cell, 4 runs (cell with vacuum): from 32 s (36 atoms, 16 k-points, 3 steps) to 3.1 min (120 atoms, 8 k-points, 5 steps) on 16 vCPUs (AMD EPYC), summing to 6.1 min.", "r²SCAN single point, 19 runs: from 27 s (84 atoms, 3 k-points, cell with vacuum) to 12 min (120 atoms, 56 k-points, cell with vacuum) on 16 vCPUs (AMD EPYC), summing to 44 min.", "r²SCAN single point, 6 runs: from 19 s (12 atoms, 175 k-points) to 43 s (36 atoms, 9 k-points, cell with vacuum) on 4 vCPUs, summing to 3.1 min.", "r²SCAN single point with band energies, 2 runs (cell with vacuum): 96 s (48 atoms, 25 k-points, bands at 38 k-points) and 5.7 min (120 atoms, 10 k-points, bands at 22 k-points) on 16 vCPUs (AMD EPYC).", "r²SCAN single point with band energies (12 atoms, 5×5×5 k-mesh, bands at 1 k-point): 14 s on 4 vCPUs (AMD EPYC).", "HSE06 single point (12 atoms, 5×5×5 k-mesh): 27 s on 16 vCPUs (AMD EPYC).", "HSE06 single point, 2 runs (cell with vacuum): 5.7 min (36 atoms, 9 k-points) and 42 min (84 atoms, 3 k-points) on 16 vCPUs (AMD EPYC).", "Together these used 32 vCPU-hours.", "These runs were for 7 cuts of its faces together."]}}